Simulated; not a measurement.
{"formula": "GaSe2", "space_group": "P1", "property": "Seebeck coefficient against doping and temperature", "of": {"carriers": "electrons"}, "method": {"name": "Boltzmann equation at a constant relaxation time, on r²SCAN's bands with spin–orbit coupling and without rVV10", "program": "The DFT code and BoltzTraP2 26.3.1", "known_error": "In our only tests with gaps over 1 eV in r²SCAN, on three oxides and TiCoSb, whose gaps reach 2.2 eV, it fell short of all 14 measured coefficients, typically by a third."}, "notes": ["BoltzTraP2 interpolated the bands from 677 k-points that symmetry leaves distinct, and misses further points near the edges by about 1 meV.", "Each mass is that of one parabolic band with as many electrons and the same conductivity or Seebeck coefficient. Those are of the electrons alone, and count the undoped crystal's own among them.", "The values without an axis are for grains of all orientations side by side. In so low a symmetry the axes are the conductivity's principal ones, which are found anew at each doping and temperature.", "While one sign of carrier conducts, the coefficient depends on how the relaxation time changes with energy, and not on its length. The second set of values has scattering in proportion to the density of states, which in doped crystals missed measurements by more, nearly always falling short, and sometimes had the wrong sign.", "The highest power factor is sought among the dopings of 10¹⁷ to 10²¹ per cm³ that give the coefficient the carriers' own sign, and leave the Fermi level within 0.5 eV of the gap.", "Doping only moves the Fermi level in the static crystal's bands, which is crude at 10²¹ per cm³. Phonon drag and polarons are left out, and whether the crystal can be so doped or so heated isn't calculated."], "caution": "Some of these results are doubtful; see the notes after them.", "values": {"net_doping_per_cm3": [1e+18, 1e+19, 1e+20, 1e+21], "seebeck_coefficient_microvolt_per_K": {"300 K": [-501, -308, -140, -47], "600 K": [-611, -414, -227, -91], "900 K": [-637, -479, -287, -126]}, "seebeck_coefficient_with_scattering_by_density_of_states_microvolt_per_K": {"300 K": [-404, -220, -85, -9], "600 K": [-526, -331, -153, -32], "900 K": [-570, -394, -206, -60]}, "seebeck_coefficient_by_axis_microvolt_per_K": {"best conducting": {"300 K": [-505, -311, -142, -49], "600 K": [-616, -418, -231, -95], "900 K": [-663, -484, -292, -130]}, "second": {"300 K": [-490, -297, -132, -47], "600 K": [-600, -403, -218, -88], "900 K": [-535, -470, -280, -119]}, "third": {"300 K": [-493, -301, -136, -32], "600 K": [-600, -403, -214, -66], "900 K": [-591, -455, -262, -98]}}, "conductivity_over_relaxation_time_1e18_per_ohm_m_s": {"300 K": [0.082, 0.81, 7.7, 60], "600 K": [0.073, 0.73, 7.1, 58], "900 K": [0.073, 0.66, 6.4, 54]}, "conductivity_over_relaxation_time_by_axis_1e18_per_ohm_m_s": {"best conducting": {"300 K": [0.18, 1.8, 17, 140], "600 K": [0.16, 1.6, 16, 130], "900 K": [0.16, 1.5, 15, 130]}, "second": {"300 K": [0.038, 0.37, 3.3, 24], "600 K": [0.031, 0.3, 2.9, 22], "900 K": [0.031, 0.26, 2.5, 21]}, "third": {"300 K": [0.032, 0.31, 2.8, 18], "600 K": [0.027, 0.26, 2.5, 16], "900 K": [0.025, 0.22, 2.1, 15]}}, "undoped_seebeck_coefficient_microvolt_per_K": {"600 K": -611, "900 K": -437}, "undoped_seebeck_coefficient_with_scattering_by_density_of_states_microvolt_per_K": {"600 K": -779, "900 K": -521}, "undoped_seebeck_coefficient_by_axis_microvolt_per_K": {"best conducting": {"600 K": -846, "900 K": -622}, "second": {"600 K": 71, "900 K": 98}, "third": {"600 K": -595, "900 K": -443}}, "undoped_conductivity_over_relaxation_time_1e18_per_ohm_m_s": {"600 K": 0.00045, "900 K": 0.025}, "undoped_conductivity_over_relaxation_time_by_axis_1e18_per_ohm_m_s": {"best conducting": {"600 K": 0.00088, "900 K": 0.05}, "second": {"600 K": 0.0003, "900 K": 0.017}, "third": {"600 K": 0.00018, "900 K": 0.0088}}, "undoped_carriers_of_each_sign_per_cm3": {"600 K": 4900000000000000.0, "900 K": 3e+17}, "fermi_level_above_the_conduction_band_bottom_eV": {"300 K": [-0.07, -0.01, 0.07, 0.27], "600 K": [-0.22, -0.1, 0.03, 0.25], "900 K": [-0.39, -0.22, -0.03, 0.22]}, "conductivity_mass_in_electron_masses": {"300 K": [0.34, 0.35, 0.36, 0.47], "600 K": [0.38, 0.39, 0.4, 0.49], "900 K": [0.43, 0.43, 0.44, 0.52]}, "seebeck_mass_in_electron_masses": {"300 K": [1.1, 1.1, 1.2, 1.6], "600 K": [1.2, 1.3, 1.3, 1.6], "900 K": [1.4, 1.4, 1.4, 1.6]}, "highest_power_factor_over_relaxation_time_1e10_W_per_m_K2_s": {"300 K": 15, "600 K": 48, "900 K": 86}, "doping_at_that_power_factor_per_cm3": {"300 K": 1e+20, "600 K": 7e+20, "900 K": 8e+20}, "seebeck_coefficient_at_that_power_factor_microvolt_per_K": {"300 K": -119, "600 K": -104, "900 K": -137}, "gap_of_these_bands_eV": 1.04}, "structure": {"cell": {"a": 3.849, "b": 6.041, "c": 6.901, "alpha": 69.54, "beta": 87.06, "gamma": 81.91}, "sites": [["Ga", "1a", 0, 0, 0], ["Ga", "1a", 0.324, 0.582, 0.739], ["Se", "1a", 0.1234, 0.9949, 0.6667], ["Se", "1a", 0.4014, 0.4863, 0.4292], ["Se", "1a", 0.4973, 0.8919, 0.2387], ["Se", "1a", 0.8427, 0.4184, 0.9709]], "relaxed_in": "r²SCAN+rVV10", "starting_structure": "a calculated one from the Alexandria database"}, "ground_state": {"method": "r²SCAN+rVV10", "program": "dft", "energy_above_hull_meV_per_atom": 82, "magnetic_order": "none"}, "notes_on_the_results": {"notes": ["The undoped crystal's own electrons and holes change the coefficient by 10 μV/K or more up to 10¹⁸ per cm³ at 900 K, and the second set's often at heavier doping and lower temperature too. Those values hang on the gap, and on giving electrons and holes the same relaxation time. r²SCAN usually makes a gap too narrow. HSE06 gives these bands a gap of 1.57 eV.", "The bands have a gap of 1.04 eV, against a gap of 1.07 eV without spin–orbit coupling.", "Within 0.3 eV of their bottom, the conduction bands have minima at a point near k = (0.03, 0.22, −0.08) (2 valleys, in one spin–orbit branch), at a point near k = (0.5, 0.25, 0.38) (2 valleys, in one spin–orbit branch, 0.01 eV higher), at a point near k = (0.03, 0.22, −0.08) (2 valleys, in one spin–orbit branch, 0.03 eV higher) and at a point near k = (0.5, 0.25, 0.38) (2 valleys, in one spin–orbit branch, 0.04 eV higher). Here k is in the reciprocal axes of the conventional cell. Valleys with a barrier of under 15 meV between them count as one. Where the coupling parts the spins, a valley that is named for a point may lie beside it.", "The undoped values hang on the gap, and the coefficient above all on the assumption that electrons and holes have the same relaxation time. At 600 K they hold only for a perfect crystal, since a real one's defects can outnumber so few carriers. At 600 K the coefficient can be tens of μV/K off, since the sums count no state over 18 kT from the Fermi level. At 300 K the gap is too wide for the sums to give them.", "The remaining notes are on the crystal's structure and ground state.", "At its size, the gap in r²SCAN+rVV10 is typically 20 to 40% too narrow, by our tests, and can be under half the real one."]}, "run_times": {"this_property": ["r²SCAN single point, 2 runs (6 atoms): 13 s (72 k-points) and 30 s (280 k-points) on 4 vCPUs (AMD EPYC).", "r²SCAN single point with band energies, 3 runs (6 atoms, 72 k-points): from 17 s (bands at 75 k-points) to 27 s (bands at 216 k-points) on 4 vCPUs (AMD EPYC), summing to 66 s.", "r²SCAN+SOC single point with band energies, 3 runs (6 atoms, 72 k-points): from 34 s (bands at 141 k-points) to 80 s (bands at 309 k-points) on 16 vCPUs (Intel Xeon), summing to 3.0 min.", "BoltzTraP2, band interpolation and Boltzmann transport (6 atoms, 10 bands, 677 irreducible k-points): 16 s on 4 vCPUs (AMD EPYC).", "BoltzTraP2, band interpolation and search for valleys (6 atoms, 10 bands, 677 irreducible k-points): 11 s on 4 vCPUs (AMD EPYC).", "Together these used 57 vCPU-minutes."]}}